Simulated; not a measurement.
{"material": "amorphous Si oxynitride with 5% N", "nominal_atomic_percent": {"N": 3.31, "O": 62.81, "Si": 33.88}, "how_its_cells_were_made": "The learned potential PET-MAD-S 1.6 cooled 6 melts of about 100 atoms (starting temperature 4500 K) at 99 K/ps, with its pressure corrected to DFT's, to 45% of their starting temperature, and then to 300 K in a few ps. VASP, in r²SCAN+rVV10 without spin, then relaxed each glass's atoms and volume at 0 K. Springs kept the hot anions from pairing. So fast a quench leaves more disorder than a real glass has, and the composition may really crystallise or unmix.", "cell": "Number 6 of 6. One cell's values scatter about the glass's.", "atoms_in_the_cell": {"N": 4, "O": 62, "Si": 34}, "structure": {"method": "A learned potential's quench, last relaxed in r²SCAN+rVV10 by our DFT code.", "cubic_cell_side_angstrom": 11.574, "positions_angstrom": {"N": [[9.01, 3.9, 6.29], [11.47, 2.24, 6.22], [9.57, 1.28, 4.9], [9.25, 1.67, 7.97]], "O": [[6.77, 1.77, 11.53], [7.73, 8.71, 7.37], [6.7, 0.16, 7.71], [7.32, 10.62, 0.54], [5.75, 7.12, 6.74], [4.57, 2.98, 10.68], [8.16, 11.57, 9.79], [2.41, 4.27, 9.86], [2.81, 5.68, 3.13], [1.88, 10.14, 8.39], [0.07, 7.23, 10.25], [2.85, 6.1, 5.79], [1.75, 10.45, 3.51], [6.56, 7.28, 9.28], [2.97, 9.65, 5.86], [1.96, 2.35, 8.1], [2.35, 7.99, 4.03], [8.36, 3.54, 0.9], [8.76, 10.33, 5.49], [10.43, 5.77, 8.41], [0.11, 0.42, 8.13], [6.85, 2.3, 9.1], [3.06, 4.49, 0.79], [9.6, 5.68, 4.41], [2.13, 0.4, 6.49], [6.97, 5.53, 5.07], [0.51, 11.51, 1.38], [0.85, 9.17, 0.43], [7.35, 8.09, 4.88], [7.94, 3.9, 3.46], [0.52, 5.39, 5.06], [8.26, 8.96, 10.43], [6.27, 5.02, 1.56], [9.84, 8.03, 6.02], [8.89, 6.57, 10.32], [4.85, 5.47, 10.8], [8.01, 6.09, 7.48], [0.7, 1.27, 3.66], [6.04, 10.05, 9.7], [10.72, 7.4, 1.07], [6.7, 7.2, 0.22], [9.91, 10.24, 0.83], [11.43, 3.26, 9.19], [8.91, 1.03, 1.31], [0.69, 7.25, 6.91], [10.64, 5.15, 11.35], [4.95, 0.72, 9.71], [0.44, 9.36, 5.47], [4.86, 6.99, 4.3], [10.84, 3.41, 3.86], [4.3, 6.78, 1.35], [4.3, 10.72, 7.7], [1.34, 4.83, 7.57], [1.73, 6.74, 0.79], [8.79, 5.82, 1.77], [11.34, 5.36, 2.42], [9.46, 2.11, 10.66], [10.71, 10.82, 3.59], [8.88, 4.02, 9.03], [11.02, 9.39, 7.97], [8.28, 10.89, 3.04], [11.49, 10.75, 10.3]], "Si": [[8.42, 8.81, 5.89], [3.26, 6.69, 4.33], [0.51, 7.62, 0.22], [9.29, 11.27, 4.27], [9.11, 4.96, 7.74], [9.87, 2.75, 9.26], [8.61, 11.02, 1.46], [11.44, 10.45, 0.32], [7.42, 10.32, 10.52], [2.81, 10.63, 7.14], [7.78, 4.57, 1.98], [1.34, 5.88, 6.36], [1.39, 3.71, 8.72], [0.54, 11.37, 3.0], [5.55, 6.12, 0.57], [1.02, 1.37, 7.19], [10.32, 5.85, 1.25], [7.78, 1.03, 8.57], [8.35, 4.71, 4.84], [11.01, 5.0, 3.96], [10.42, 6.15, 10.02], [6.21, 6.94, 5.19], [3.69, 4.3, 10.88], [9.67, 2.23, 6.41], [6.98, 7.31, 7.76], [7.61, 7.49, 10.49], [5.47, 11.17, 8.67], [0.32, 10.52, 8.75], [8.34, 2.09, 0.26], [2.92, 5.93, 1.54], [1.88, 9.37, 4.71], [11.28, 8.49, 6.63], [5.76, 2.0, 10.28], [11.16, 2.01, 4.55]]}}, "density": {"method": "The volume that VASP's r²SCAN+rVV10 gave after the learned potential's quench.", "known_error": "It was 4% from the measured density (root mean square) in 45 oxide glasses and dense films.", "caution": "Some of these results are doubtful; see the notes after them.", "g_per_cm3": 2.14, "notes_on_the_results": {"caution": ["In this cell, 12% of the volume lies over 2.2 Å from any atom, where another cell of this glass has 2%. Such holes can put the density, the conductivity and the dielectric constants far under a dense film's."]}}, "thermal_conductivity": {"method": "Calculated by the harmonic theory of Allen and Feldman, in r²SCAN+rVV10 without spin, by our plane-wave PAW DFT code. That relaxed the cell's atoms again at its volume, to 0.003 eV/Å, and found its force constants by perturbation theory, at 500 eV and Γ. They were interpolated to 4×4×4 wavevectors, with the long-ranged forces of the Born charges. A mode's diffusivity sums its couplings to the others by the heat flux, and we gave that sum's delta function a Gaussian's standard deviation of 1.6 meV, which is four spacings of the lower half of the modes. The modes have Bose–Einstein statistics, and the structure is frozen at every temperature. Anharmonicity, the long free paths of sound waves, any electrons' heat and a film's interfaces are left out.", "known_error": "It usually reads low, and it failed its check on films. For about 55 bulk oxide glasses at room temperature, it gave a median 0.8 of the measured value, and 0.65 to 1.1 for eight in ten. About a quarter of those were measured as diffusivities, which we multiplied by our own heat capacities. For 19 oxide and nitride films the median was 0.8 too, but that range was 0.5 to 1.6, and it predicted the changes between one laboratory's films no better than assuming none. In–Zn and In–Ga–Zn oxides read 0.45 to 0.75, and no oxide of Hf or Zr could be checked. Other temperatures are nearly unchecked, and the cold values can be much lower still, as Si₃N₄'s was at 100 K.", "at_300_k_w_per_m_k": 0.843, "along_x_y_and_z_at_300_k_w_per_m_k": [0.799, 0.827, 0.904], "by_temperature_w_per_m_k": {"100 K": 0.395, "150 K": 0.562, "200 K": 0.683, "250 K": 0.773, "300 K": 0.843, "400 K": 0.942, "500 K": 1.0, "600 K": 1.05}}, "dielectric_response": {"method": "Perturbation theory in r²SCAN+rVV10 by our DFT code, on a shifted 2×2×2 mesh, with the ions' part from the harmonic modes at Γ. One soft mode can dominate that part in a cell.", "known_error": "These weren't themselves checked against measurements. In 356 oxide cells both constants were a median 2% above those of a method in VASP, whose static constant erred by about 25% against measured oxides. That one was 1.6 to 1.8 times too high for five of nine films with much La or Zr, and only 0.4 to 0.6 of the four highest measured constants, those of Nb₂O₅, SrTa₂O₆, LaLuO₃ and a bismuth borate.", "electronic_dielectric_constant": 2.15, "static_dielectric_constant": 3.72, "mean_born_charges_e": {"N": -1.91, "O": -1.59, "Si": 3.13}}, "run_times": ["r²SCAN+rVV10 relaxation, perturbation theory with a field and Allen–Feldman sums in our DFT code (100 atoms): 848 s on 16 vCPUs (AMD EPYC)."]}